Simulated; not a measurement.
{"subject": "Segregation of Al in place of Si to the (131) twin boundary of TiSi2 (C54)", "series": ["Guests in place of Si at the (131) twin boundary of TiSi2 (C54), in which the guest changes", "Al in place of Si at the grain boundaries of TiSi2 (C54), in which the boundary changes"], "method": "Plane-wave PAW r²SCAN, at a cutoff of 360 eV, with no spin–orbit coupling, zero-point energy or entropy. The periodic cell has 144 sites and one guest for every 0.73 nm² of the boundary, 8.3 Å from its images. Its size is fixed, and its second boundary, whose atoms are held, is 13.7 Å away. The learned potential PET-MAD proposed forms at the boundary from 75 starts. r²SCAN relaxed 13 of those forms, mostly the likeliest to be lowest. The perfect crystal, in a cell of 96 sites, was searched likewise. Throughout, the perfect crystal included, the guest replaces one Si atom. It may prefer another sort of site, which isn't compared here. A guest beside a vacancy wasn't tried, and a large one may lie lower there. Relaxations ran to 0.015 eV/Å, looser than the program's default, on 5 k-points with a Gaussian smearing of 0.25 eV. Each energy is a single point on 27 k-points, at a smearing of 0.15 eV, with a search for lower electronic states, extrapolated to no smearing. In those the program solves a few k-points and interpolates to the rest, which isn't its default, and the search's trials take a coarser mesh. The other cells' meshes are about as dense. The other methods are such single points on r²SCAN's lowest structures, scaled to their own volume of TiSi2: PBEsol (330 eV, lengths × 0.996) and RPBE (330 eV, lengths × 1.0114). Neighbours are an element's atoms up to 1.25 times as far as its nearest. A segregation energy is a form's energy less that of the guest's lowest form in the perfect crystal, so a negative one means that the boundary binds it. Whether the guest would dissolve or precipitate isn't tested.", "known_errors": "In our tests on 6 cases in conducting compounds, twice the area moved the lowest segregation energy by 0.03 eV on average (3% of the mean size, and at most 0.05 eV), and the change in the work of separation by 0.02 eV on average (2% of the mean size, and at most 0.03 eV). Harder searches on other potentials found a form over 0.05 eV lower, in the bulk or at the boundary, in 1 of 20 random cases, and on the faces in 1 of 20. The wider cells were of NiAl, RuAl and TiN, the searches were in those, ZrN and TaN, and neither had a silicide or an antisite.", "lab_check": "Too few measurements could be compared to pass or fail our segregation energies in conducting compounds. Against the only one, a loosely measured free energy in NiAl, r²SCAN bound the guest too strongly, by 438% of the measured size.", "clean_boundary": {"method": "r²SCAN", "crystal": "C54", "disorientation_deg": 66.71, "energy_J_m2": 0.543, "excess_volume_A": -0.03, "work_of_separation_J_m2": 3.09, "roomiest_hole_radius_A": 1.89, "roomiest_hole_radius_in_the_bulk_A": 1.74, "repeat_in_coincidence_cells": 1, "found_by": "A search of 1,175 trials on interatomic potentials, ranked by the learned PET-MAD, varied the grains' slide, the boundary's number of atoms and its repeat, at the crystal's composition. r²SCAN relaxed the lowest candidates, and this is the lowest of those that ended soundly, or the simplest that ties with it."}, "in_the_perfect_crystal": [{"form": "in place of Si", "r²SCAN": {"site_without_the_guest": {"neighbours": "5 Si at a mean 2.66 Å and 5 Ti at a mean 2.67 Å", "Voronoi_volume_A3": 13.9}, "guest_to_neighbours_A": {"Si": [2.55, 2.55, 2.71, 2.73, 2.74, 3.14, 3.14, 3.16, 3.17], "Ti": [2.6, 2.61, 2.79, 2.79, 2.81]}, "guest_Voronoi_volume_A3": 14.2, "largest_move_of_the_host_A": 0.07, "guest_Bader_charge_e": 0.98}}], "at_the_boundary": [{"form": "in place of Si, 0.5 Å from the plane", "such_places_per_nm2": 2.74, "r²SCAN": {"site_without_the_guest": {"neighbours": "6 Si at a mean 2.68 Å and 4 Ti at a mean 2.67 Å", "Voronoi_volume_A3": 14.1}, "guest_to_neighbours_A": {"Si": [2.53, 2.56, 2.59, 2.66, 2.88, 2.92, 3.0, 3.09], "Ti": [2.67, 2.75, 2.76, 2.77]}, "guest_Voronoi_volume_A3": 14.5, "largest_move_of_the_host_A": 0.12, "guest_Bader_charge_e": 1.18, "segregation_energy_eV": -0.21}}, {"form": "in place of Si, 0.9 Å from the plane (the roomiest site)", "such_places_per_nm2": 2.74, "r²SCAN": {"site_without_the_guest": {"neighbours": "5 Si at a mean 2.64 Å and 4 Ti at a mean 2.63 Å", "Voronoi_volume_A3": 14.2}, "guest_to_neighbours_A": {"Si": [2.5, 2.54, 2.55, 2.76, 2.86, 3.11], "Ti": [2.59, 2.65, 2.72, 2.9]}, "guest_Voronoi_volume_A3": 14.6, "largest_move_of_the_host_A": 0.09, "guest_Bader_charge_e": 1.15, "segregation_energy_eV": -0.21}}, {"form": "in place of Si, 2.7 Å from the plane", "such_places_per_nm2": 2.74, "r²SCAN": {"site_without_the_guest": {"neighbours": "6 Si at a mean 2.72 Å and 5 Ti at a mean 2.68 Å", "Voronoi_volume_A3": 13.8}, "guest_to_neighbours_A": {"Si": [2.53, 2.56, 2.67, 2.72, 2.74, 3.03, 3.12, 3.14, 3.16], "Ti": [2.61, 2.65, 2.77, 2.8, 2.81]}, "guest_Voronoi_volume_A3": 14.1, "largest_move_of_the_host_A": 0.08, "guest_Bader_charge_e": 1.1, "segregation_energy_eV": -0.18}}, {"form": "in place of Si, 1.4 Å from the plane", "such_places_per_nm2": 2.74, "r²SCAN": {"site_without_the_guest": {"neighbours": "6 Si at a mean 2.67 Å and 4 Ti at a mean 2.64 Å", "Voronoi_volume_A3": 13.8}, "guest_to_neighbours_A": {"Si": [2.47, 2.55, 2.56, 2.68, 2.87, 2.99, 3.01], "Ti": [2.69, 2.7, 2.73, 2.78]}, "guest_Voronoi_volume_A3": 14.4, "largest_move_of_the_host_A": 0.17, "guest_Bader_charge_e": 1.25, "segregation_energy_eV": -0.17}}, {"form": "in place of Si, 1.5 Å from the plane", "such_places_per_nm2": 2.74, "r²SCAN": {"site_without_the_guest": {"neighbours": "5 Si at a mean 2.77 Å and 5 Ti at a mean 2.58 Å", "Voronoi_volume_A3": 14.0}, "guest_to_neighbours_A": {"Si": [2.52, 2.63, 2.79, 2.81, 2.91, 3.03, 3.05], "Ti": [2.55, 2.55, 2.62, 2.64, 2.84]}, "guest_Voronoi_volume_A3": 14.2, "largest_move_of_the_host_A": 0.11, "guest_Bader_charge_e": 0.72, "segregation_energy_eV": -0.15}}, {"form": "in place of Si, 2.7 Å from the plane", "such_places_per_nm2": 2.74, "r²SCAN": {"site_without_the_guest": {"neighbours": "5 Si at a mean 2.63 Å and 5 Ti at a mean 2.67 Å", "Voronoi_volume_A3": 13.7}, "guest_to_neighbours_A": {"Si": [2.5, 2.53, 2.65, 2.72, 2.74, 3.1, 3.11], "Ti": [2.58, 2.6, 2.78, 2.8, 2.82]}, "guest_Voronoi_volume_A3": 14.0, "largest_move_of_the_host_A": 0.1, "guest_Bader_charge_e": 1.07, "segregation_energy_eV": -0.11}}, {"form": "in place of Si, 1.9 Å from the plane (the tightest site)", "such_places_per_nm2": 2.74, "r²SCAN": {"site_without_the_guest": {"neighbours": "6 Si at a mean 2.69 Å and 5 Ti at a mean 2.66 Å", "Voronoi_volume_A3": 13.6}, "guest_to_neighbours_A": {"Si": [2.48, 2.54, 2.64, 2.72, 2.77, 2.98], "Ti": [2.56, 2.59, 2.74, 2.79, 2.85]}, "guest_Voronoi_volume_A3": 14.0, "largest_move_of_the_host_A": 0.09, "guest_Bader_charge_e": 1.05, "segregation_energy_eV": -0.04}}], "lowest_form": {"segregation_energy_eV": {"r²SCAN": -0.21, "PBEsol": -0.26, "RPBE": -0.21}, "agreement": "The methods agree on the sign. In r²SCAN, PBEsol and RPBE the boundary binds the guest. They span 0.05 eV, or 19% of the largest."}, "cohesion": {"method": "The cell is parted at the weakest cut that was found for the clean boundary (others may be as weak) by 13 Å of vacuum, with a dipole correction, and relaxed. The change in the work of separation is the guest's energy on the faces less that in its lowest form at the boundary (Rice and Wang's measure), so a positive one strengthens it and a negative one embrittles it. This is ideal brittle parting, with no plasticity, and it matters only as far as the guest gathers there. r²SCAN relaxed 5 of the potential's forms on the faces.", "lab_check": "Too few measurements could be compared to pass or fail our changes to cohesion in conducting compounds. r²SCAN had the right sign for 0 of 2 guests that mechanical tests find to strengthen NiAl's boundaries, or for 2 of 2 with the guest left where the cut finds it. No other compound was checked.", "with_the_guest_in_its_lowest_form_on_or_just_under_either_face": {"form": "in place of Si, in the outermost plane of a face that ends in Si and Ti", "r²SCAN": {"site_without_the_guest": {"neighbours": "4 Si at a mean 2.57 Å and 3 Ti at a mean 2.70 Å"}, "guest_to_neighbours_A": {"Si": [2.54, 2.62, 2.67, 2.68, 3.15], "Ti": [2.74, 2.78, 2.89]}, "largest_move_of_the_host_A": 0.12, "guest_Bader_charge_e": 1.02, "change_in_work_function_eV": -0.05, "segregation_energy_eV": -0.4}, "change_in_work_of_separation_eV_per_guest": {"r²SCAN": -0.19, "PBEsol": -0.2, "RPBE": -0.15}, "at_this_coverage": {"r²SCAN": {"J_m2": -0.04, "percent_of_the_clean_work": -1.3}}, "agreement": "The methods agree on the sign. In r²SCAN, PBEsol and RPBE it lowers the work of separation of the boundary. They span 0.05 eV, or 25% of the largest."}, "with_the_guest_left_where_that_cut_finds_it": "the same form"}, "structure": {"about": "The lowest form at the boundary, relaxed in r²SCAN, in Å, from the guest outwards. The boundary is normal to z.", "cell": [[6.264, 7.484, 0.0], [-3.506, 7.484, 0.0], [0.0, 0.0, 27.433]], "atoms": "Al 0.00 0.00 0.00; Si 2.45 -0.20 0.56; Si -2.47 -0.19 0.63; Si 0.21 -1.33 -2.21; Si 0.11 -1.35 2.28; Ti 1.35 2.23 0.58; Ti -0.92 1.18 -2.31; Ti -1.09 1.11 2.28; Ti 1.32 -2.43 0.01; Si -1.15 2.64 -0.01; Si 1.53 1.61 -1.89; Si -2.19 -1.06 -1.76; Si -1.13 -2.79 0.73; Si 1.37 0.71 2.87; Si 2.67 -1.08 -1.80; Ti -1.08 -3.47 -1.73; Ti -2.34 -1.78 2.86; Si -3.33 1.65 -1.89; Ti 2.54 -1.79 2.85; Ti 1.48 0.00 -3.98; Ti -3.59 -2.38 0.03; Si 0.18 3.25 2.85; Ti 0.29 4.02 -1.74; Ti 3.81 1.11 2.24; Si -3.52 0.71 2.93; Si 1.38 -3.80 -2.31; Ti 3.98 1.17 -2.22; Si -0.96 -0.39 -4.60; Si 1.24 -3.91 2.34; Si 0.24 4.66 0.74; Si -1.08 -0.44 4.63; Si 0.31 2.51 -4.07; Si -4.83 0.02 0.05; Si 2.62 3.58 2.35; Si 2.75 3.68 -2.27; Si -2.23 -2.47 -3.98; Ti -3.40 0.01 -3.95; Si -1.20 -4.24 2.85; Ti -0.07 -5.27 0.60; Si 1.37 -0.77 5.12; Si -2.53 -4.77 0.01; Si 2.66 -2.47 -4.00; Ti 0.21 -2.85 -4.59; Ti 0.21 1.70 5.15; Ti 0.09 -2.92 4.60; Si -2.14 2.14 -4.57; Si -2.24 2.09 4.58; Si 2.65 2.08 4.57; Si 2.75 2.15 -4.55; Si 3.80 -0.44 4.62; Si 3.94 -0.38 -4.58; Si -3.52 -0.77 5.13; Si 0.31 1.02 -6.26; Si -1.08 -4.98 -4.05; Si -2.35 -3.31 5.19; Ti 1.47 4.56 4.60; Si 1.48 -1.50 -6.32; Si 1.48 6.13 2.27; Ti 1.59 4.63 -4.59; Si -0.97 4.18 5.18; Si 1.58 6.19 -2.15; Si -0.96 -1.85 -6.82; Si -1.07 -1.90 6.83; Ti -2.12 0.63 -6.86; Ti -0.86 3.50 -6.30; Ti -2.25 0.57 6.88; Si -3.40 -1.50 -6.31; Ti 2.64 0.57 6.88; Ti 2.76 0.63 -6.85; Si 0.20 0.18 7.48; Si 1.47 3.04 6.91; Si 1.59 3.10 -6.90; Ti -2.24 -3.99 -6.29; Ti -1.17 -5.79 5.16; Ti 1.37 -2.30 7.44; Si -0.96 2.70 7.41; Si 0.21 -4.39 -6.91; Si 0.09 -4.44 6.91; Ti -3.51 -2.30 7.45; Ti 0.30 -0.51 -8.58; Si 0.31 5.58 6.82; Si -4.69 0.18 7.48; Si 0.42 5.64 -6.82; Si -0.85 1.97 -8.61; Si -1.06 -6.47 -6.25; Si -2.34 -4.78 7.42; Si 1.48 -2.98 -8.55; Si 1.59 1.63 -9.10; Si 1.47 1.57 9.14; Si -2.14 -0.90 -9.15; Si -2.22 -0.94 9.17; Si 2.74 -0.89 -9.15; Si 2.67 -0.94 9.17; Si -3.40 -2.99 -8.54; Ti -4.58 -0.50 -8.58; Si 0.23 -1.30 9.67; Ti -0.96 -3.37 -9.13; Si -3.30 1.63 -9.10; Ti -1.07 -3.43 9.14; Ti -0.97 1.20 9.76; Si -3.42 1.57 9.14; Ti 0.31 4.05 9.14; Ti 0.42 4.11 -9.12; Si -2.23 -5.52 -8.61; Si 1.37 -3.82 9.73; Ti 3.92 1.20 9.76; Si 2.75 3.67 9.73; Si -0.88 0.48 -10.82; Si 0.32 -2.06 -10.88; Ti -2.04 2.97 -10.88; Si 4.01 0.48 -10.82; Si 1.61 6.18 9.67; Ti 1.57 0.08 -11.49; Ti 1.43 0.02 11.52; Ti 2.85 2.97 -10.88; Si 0.39 2.54 -11.44; Si -2.12 -2.39 -11.38; Si 0.32 2.48 11.57; Si -1.03 -0.45 11.79; Si -2.24 -2.51 11.44; Si 2.77 -2.39 -11.38; Ti -3.32 0.08 -11.49; Si 2.64 -2.51 11.44; Ti -3.46 0.02 11.52; Si 1.70 5.43 -10.88; Si -2.15 2.28 11.90; Ti 0.22 -2.83 11.98; Si 3.86 -0.45 11.79; Si 2.73 2.28 11.90; Si -0.99 -4.94 -11.44; Si -1.06 -5.00 11.57; Ti 1.60 4.66 11.98; Ti -0.82 -1.02 -13.15; Si -1.98 1.37 -13.18; Si 0.26 -3.50 -12.98; Si 2.90 1.37 -13.18; Si 1.64 3.99 -12.98; Si 0.41 1.17 -13.66; Si 1.65 -1.54 -13.70; Si -3.23 -1.54 -13.70; Ti -0.79 3.56 -13.70; Ti -2.17 -3.92 -13.70; Ti 0.55 6.47 -13.15; Si -0.97 -6.31 -13.66"}, "run_times": ["relaxations with the learned potential PET-MAD, which propose the guest's sites, 3 runs (96 to 144 atoms): 78 to 342 s each on 16 vCPUs (AMD EPYC, Intel Xeon).", "r²SCAN relaxation, 25 runs (96 to 144 atoms): 70 to 495 s each on 8 vCPUs (AMD EPYC, Intel Xeon).", "r²SCAN single point, with a search for lower electronic states, in the DFT code, 2 runs (96 atoms): 284 to 501 s each on 8 vCPUs (AMD EPYC, Intel Xeon).", "PBEsol stresses of the perfect crystal, for its lattice, in the DFT code (6 atoms): 76 s on 16 vCPUs (AMD EPYC).", "PBEsol single point, with a search for lower electronic states, in the DFT code, 2 runs (96 atoms): 220 to 412 s each on 8 vCPUs (AMD EPYC, Intel Xeon).", "RPBE stresses of the perfect crystal, for its lattice, in the DFT code (6 atoms): 59 s on 16 vCPUs (AMD EPYC).", "RPBE single point, with a search for lower electronic states, in the DFT code, 2 runs (96 atoms): 164 to 167 s each on 8 vCPUs (AMD EPYC, Intel Xeon).", "r²SCAN single point, with a search for lower electronic states, in the DFT code, 2 runs (144 atoms): 28 to 53 s each on one H200.", "r²SCAN single point, with a search for lower electronic states, in the DFT code, 9 runs (144 atoms): 283 to 1,357 s each on 16 vCPUs (AMD EPYC, Intel Xeon).", "PBEsol single point, with a search for lower electronic states, in the DFT code, 2 runs (144 atoms): 270 to 303 s each on 16 vCPUs (AMD EPYC, Intel Xeon).", "PBEsol single point, with a search for lower electronic states, in the DFT code (144 atoms): 16 s on one H200.", "RPBE single point, with a search for lower electronic states, in the DFT code, 2 runs (144 atoms): 207 to 424 s each on 16 vCPUs (AMD EPYC).", "RPBE single point, with a search for lower electronic states, in the DFT code, 2 runs (144 atoms): 17 to 21 s each on one H200.", "PBEsol single point, with a search for lower electronic states, in the DFT code (144 atoms): 26 s on one H100."]}